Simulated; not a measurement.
{"formula": "Ca2CrRuO6", "space_group": "C2/m", "property": "band gap", "method": {"name": "HSE06, without phonons or spin–orbit coupling", "program": "dft", "known_error": "In our tests on 44 magnetic insulators of 3d metals, HSE06 missed the measured gap, mostly an edge of absorption, by 0.7 eV on average, and was usually too wide."}, "notes": ["The least direct gap is taken within one spin.", "HSE06's band edges were sought on its k-mesh, at points where the ground state's bands lie at or near their edges, and where its own levels pointed to a narrower gap. So a place that symmetry doesn't fix is usually taken from those bands, and is only rough.", "An atomic sphere holds only a third to three quarters of a 4d or 5d ion's spin.", "Coordinates of k are in the reciprocal axes of the conventional cell.", "The remaining notes are on the crystal's structure and ground state.", "r²SCAN+U can choose the wrong magnetic order, or give one to a crystal that really has none."], "caution": "Some of these results are doubtful; see the notes after them.", "structure": {"cell": {"a": 9.318, "b": 5.39, "c": 5.431, "beta": 125.6}, "sites": [["Ca", "4i", 0.2502, 0, 0.7369], ["Cr", "2a", 0, 0, 0], ["Ru", "2d", 0, 0.5, 0.5], ["O", "4i", 0.2512, 0, 0.1624], ["O", "8j", 0.0488, 0.2502, 0.2996]], "relaxed_in": "r²SCAN+U (U = 1 eV on Cr)", "starting_structure": "a calculated one from the Alexandria database"}, "values": {"band_gap_eV": 1.85, "gap_type": "indirect, but nearly direct", "valence_top_at": "near k = (1.06, 0, −0.19)", "conduction_bottom_at": "Γ", "least_direct_gap_eV": 1.87, "least_direct_gap_at": "zone-boundary point k = (0.5, 0.5, −0.5)", "sizes_of_the_largest_moments_within_atomic_spheres_μB": {"Cr": 2.34, "Ru": 1.58, "O": 0.12}}, "ground_state": {"method": "r²SCAN+U", "program": "dft", "energy_above_hull_meV_per_atom": 17, "band_gap_eV": 0.85, "magnetic_order": "ferrimagnetic"}, "notes_on_the_results": {"notes": ["Both edges belong to the spin of the positive moments.", "HSE06 can hold up moments and open a false gap in a compound of a 4d or 5d metal that is really a metal, as many ruthenates and molybdates are.", "The remaining notes are on the crystal's structure and ground state.", "The crystal lies 17 meV per atom above another structure of this formula, one built by analogy with a form of Ca₂FeRuO₆, in space group P2_1/c.", "The ground state leaves out spin–orbit coupling, which is strong on Ru, and can change or remove the moments, and with them the order and any gap."]}, "run_times": {"this_property": ["HSE06 single point with band energies (10 atoms, 4×4×4 k-mesh, bands at 3 k-points, spin-polarised): 22 s on 16 vCPUs (AMD EPYC)."]}}